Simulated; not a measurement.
{"formula": "TiNb12Al3", "space_group": "Pmmm", "property": "Bader charges", "method": {"name": "r²SCAN, with Bader's analysis of the density", "program": "our DFT code", "known_error": "In our tests on over 100 crystals, our DFT code's and VASP's mean charges of an element differed by 0.01 e in the median, and by about 0.3 e at most, in perchlorates, where our DFT code's match a calculation with all the electrons."}, "notes": ["Sites are numbered by element in the order of the structure's list, and are given only where an element's atoms differ by 0.05 e or more.", "A Bader charge is not an oxidation state: in a salt it's usually smaller, and in an alloy it also counts how the atoms share the space.", "Our own script averages the atoms' charges, and gives any maximum of the density on a bond between two like atoms of a non-metal or metalloid to those atoms.", "Electrons between the atoms, as in an electride, count as an atom's unless the density has a maximum there."], "values": {"mean_charges_e": {"Ti": 0.86, "Nb": 0.0, "Al": -0.29}, "charges_of_unlike_sites_e": {"Nb1": -0.1, "Nb2": 0.09, "Nb3": -0.05, "Nb4": 0.05, "Nb5": 0.01, "Al1": -0.15, "Al2": -0.36}, "mean_basin_volumes_Å3": {"Ti": 12.0, "Nb": 18.4, "Al": 15.8}}, "structure": {"cell": {"a": 5.183, "b": 5.214, "c": 10.38}, "sites": [["Ti", "1a", 0, 0, 0], ["Nb", "2k", 0.2499, 0.5, 0], ["Nb", "2l", 0.2427, 0.5, 0.5], ["Nb", "2s", 0.5, 0, 0.1262], ["Nb", "2s", 0.5, 0, 0.3772], ["Nb", "4u", 0, 0.2465, 0.2517], ["Al", "1c", 0, 0, 0.5], ["Al", "2t", 0.5, 0.5, 0.2512]], "relaxed_in": "r²SCAN", "starting_structure": "a calculated one from the Alexandria database"}, "ground_state": {"method": "r²SCAN", "program": "our DFT code", "energy_above_hull_meV_per_atom": 16, "magnetic_order": "none"}, "run_times": {"this_property": ["Our DFT code, r²SCAN single point with Bader charges (16 atoms, 320 k-points): 18 s on 16 vCPUs (AMD EPYC)."]}}